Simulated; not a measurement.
{"formula": "CsAuBr3", "space_group": "I4/mmm", "property": "relaxed structure and ground state", "method": {"name": "MS2", "program": "VASP 6.6.1", "in_general": "The crystal is relaxed with density functional theory in VASP, a plane-wave PAW code, using MS2, a meta-GGA functional, with spin. DFT starts from a learned potential's guess (PET-MAD or PET-OMat) where that lies near the starting structure, and from the starting structure too where the guess goes far. A few collinear magnetic orders are tried wherever a moment survives, and the relaxation keeps the starting symmetry unless such an order lowers it. All this is at 0 K, for perfectly ordered crystals, without zero-point energy, spin–orbit coupling, a Hubbard U or long-range dispersion forces. VASP gives the energies, forces and stresses, and our own optimiser moves the atoms and the cell, with the stress corrected for the finite cutoff. In our tests, runs on one structure settled in states up to 0.17 eV per atom apart, and volumes were up to 8% too small."}, "structure": {"cell": {"a": 7.76, "c": 11.49}, "sites": [["Cs", "4d", 0, 0.5, 0.25], ["Au", "2a", 0, 0, 0], ["Au", "2b", 0, 0, 0.5], ["Br", "4e", 0, 0, 0.212], ["Br", "8h", 0.2738, 0.2738, 0]], "relaxed_in": "MS2", "starting_structure": "a calculated one from the Materials Project", "before_relaxation": {"space_group": "I4/mmm", "cell": {"a": 7.81, "c": 11.461}, "sites": [["Cs", "4d", 0, 0.5, 0.25], ["Au", "2a", 0, 0, 0], ["Au", "2b", 0, 0, 0.5], ["Br", "4e", 0, 0, 0.2131], ["Br", "8h", 0.2746, 0.2746, 0]]}}, "values": {"volume_Å3_per_atom": 34.6, "density_g_per_cm3": 5.47, "formation_energy_eV_per_atom": -0.919, "band_gap_eV": 0.65, "least_direct_gap_eV": 0.68, "magnetic_order": "none"}, "notes_on_the_results": {"notes": ["Relaxed CsAuBr₃: space group I4/mmm, 10 atoms in the primitive cell, 34.60 Å³ per atom, 5.47 g/cm³", "Neighbours: Cs has 12 Br (4 at 3.90 and 8 at 3.98 Å) [CsBr₁₂ cuboctahedron]. Au1 has 6 Br (2 at 2.44 and 4 at 3.00 Å, the nearest two 180° apart). Au2 has 6 Br (4 at 2.48 and 2 at 3.31 Å) [AuBr₄ square]. Br1 has 2 Au at 2.44 and 3.31 Å (180° apart) and 4 Cs at 3.90 Å. Br2 has 2 Au at 2.48 and 3.00 Å (180° apart) and 4 Cs at 3.98 Å.", "Formation energy: −0.919 eV per atom, from bcc Cs (space group Im-3m), fcc Au (space group Fm-3m) and solid Br₂ (space group Cmce).", "Magnetism: no moments survive from a start with parallel spins.", "Band gap (MS2): 0.65 eV, indirect, from a point near k = (0.43, 0, 0.02) to a point near k = (0.49, 0, 0.08). At their nearest, the two edges' k-points lie 0.06 Å⁻¹ apart. The least direct gap is 0.68 eV, at a point near k = (0.46, 0, 0). Here k is in the reciprocal axes of the conventional cell."]}, "run_times": {"this_calculation": ["VASP, MS2 single point, 2 runs (10 atoms): 3.6 min (16 k-points, spin-polarised, light settings) and 4.4 min (75 k-points) on 4 vCPUs (AMD EPYC).", "The learned potential PET-OMat, finite-difference Hessian to precondition DFT's relaxation (10 atoms): 12 s on 4 vCPUs (Intel Xeon).", "VASP, MS2 relaxation (10 atoms, 3×3×3 k-mesh, 3 steps): 7.0 min on 4 vCPUs (AMD EPYC).", "VASP, MS2 single point with band energies (10 atoms, 75 k-points, bands at 148 k-points): 9.2 min on 16 vCPUs (AMD EPYC).", "Together these used 3.5 vCPU-hours."]}}